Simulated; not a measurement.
{"subject": "Segregation of Si in place of Ni to the metastable form of the coincidence interface of Si-terminated NiSi2(111) with N-terminated TiN(111)", "series": ["Guests in place of Ni at the metastable form of the coincidence interface of Si-terminated NiSi2(111) with N-terminated TiN(111), in which the guest changes", "Si in place of Ni at the interfaces of NiSi2 (fluorite), in which the other material or the faces that meet changes"], "method": "Plane-wave PAW r²SCAN, at a cutoff of 510 eV, with no spin–orbit coupling, zero-point energy or entropy. The periodic cell has 192 sites and one guest for every 0.88 nm² of the interface, 10.1 Å from its images. Its size is fixed, and its second interface, whose atoms are held, is 16.1 Å away across the NiSi2. The learned potential PET-MAD proposed forms at the interface from 54 starts. r²SCAN relaxed 7 of those forms, mostly the likeliest to be lowest. The perfect crystal, in a cell of 96 sites, was searched likewise. A guest beside a vacancy wasn't tried, and a large one may lie lower there. Nor was it tried on the sites of the TiN or inside that, where it may lie lower. Relaxations ran to 0.015 eV/Å, looser than the program's default, on 4 k-points with a Gaussian smearing of 0.25 eV. Each energy is a single point on 27 k-points, at a smearing of 0.15 eV, with a search for lower electronic states, extrapolated to no smearing. In those the program solves a few k-points and interpolates to the rest, which isn't its default, and the search's trials take a coarser mesh. The other cells' meshes are about as dense. The other methods are such single points on r²SCAN's lowest structures, scaled to their own volume of NiSi2: PBEsol (480 eV, lengths × 1.0007) and RPBE (480 eV, lengths × 1.0174). Neighbours are an element's atoms up to 1.25 times as far as its nearest. A Bader charge is left out where the program warned that the basins are ill-defined. A segregation energy is a form's energy less that of the guest's lowest form in the perfect crystal, so a negative one means that the interface binds it. Whether the guest would dissolve or precipitate isn't tested.", "known_errors": "In our tests on 6 cases at interfaces, twice the area moved the lowest segregation energy by 0.04 eV on average (8% of the mean size, and at most 0.11 eV), and the change in the work of separation by 0.07 eV on average (8% of the mean size, and at most 0.18 eV). Harder searches on other potentials found a form over 0.05 eV lower, in the bulk or at the interface, in none of 20 random cases, and on the faces in 4 of 20. None of those tests had a compound wire or SiO2. ", "lab_check": "Too few measurements could be compared to pass or fail our segregation energies at interfaces. Against the only one, a loosely measured enthalpy at Al's interface with Al₂O₃, r²SCAN bound the guest too weakly, by 57% of the measured size.", "clean_interface": {"method": "r²SCAN", "surface_cells_of_wire_and_partner": [7, 12], "angle_between_their_shortest_lattice_vectors_deg": 10.9, "wire_strain_percent": 0, "partner_principal_strains_percent": [-2.8, -2.8], "wire_thickness_A": 16.1, "partner_thickness_A": 8.8, "wire_atoms_in_a_full_layer": 21, "wire_atoms_added_at_the_interface": 3, "wires_outer_layers": [{"atoms": 4, "spacing_from_the_partners_first_layer_A": 0.84}, {"atoms": 20, "spacing_from_the_partners_first_layer_A": 2.89}], "pairs_across_the_interface": {"Ni-N": {"shortest_A": 2.85}, "Ni-Ti": {"shortest_A": 3.93}, "Si-N": {"shortest_A": 1.74, "within_2.18_A": {"pairs_per_nm2": 18.2, "mean_A": 1.81}}, "Si-Ti": {"shortest_A": 2.69, "within_3.25_A": {"pairs_per_nm2": 15.9, "mean_A": 2.83}}}, "a_layer_of_the_wire": "It has 3 planes, over which its values are means. The outermost plane is 1.34 Å from the partner's first layer.", "parted_face": "The faces keep the interface's own arrangement or number of atoms, so they aren't both perfect.", "work_of_adhesion_against_a_perfect_face_J_m2": 2.2, "work_of_parting_one_layer_within_the_wire_J_m2": 2.13, "found_by": "learned potentials' searches over translations and the number of the wire's formula units, with the lowest forms relaxed in r²SCAN. The orientation and termination were chosen, and the interface was kept sharp."}, "doubts": ["Some of these results are doubtful; see the notes after them."], "in_the_perfect_crystal": [{"form": "in place of Ni", "r²SCAN": {"site_without_the_guest": {"neighbours": "8 Si at a mean 2.33 Å", "Voronoi_volume_A3": 11.0}, "guest_to_neighbours_A": {"Si": [2.44, 2.44, 2.44, 2.44, 2.44, 2.44, 2.44, 2.44]}, "guest_Voronoi_volume_A3": 12.6, "largest_move_of_the_host_A": 0.11, "guest_Bader_charge_e": 0.21}}], "at_the_interface": [{"form": "in place of Ni, 1.1 Å from the plane", "such_places_per_nm2": 1.14, "r²SCAN": {"site_without_the_guest": {"neighbours": "7 Si at a mean 2.42 Å, 1 Ni at a mean 2.36 Å and 1 N at a mean 2.85 Å", "Voronoi_volume_A3": 12.3}, "guest_off_that_site_A": 0.92, "guest_to_neighbours_A": {"N": [1.88], "Ni": [2.28], "Si": [2.38, 2.39, 2.46, 2.63]}, "guest_Voronoi_volume_A3": 13.4, "largest_move_of_the_host_A": 0.58, "guest_Bader_charge_e": 0.81, "segregation_energy_eV": -2.27}}, {"form": "in place of Ni, 2.2 Å from the plane", "such_places_per_nm2": 1.14, "r²SCAN": {"site_without_the_guest": {"neighbours": "4 Si at a mean 2.23 Å and 3 Ni at a mean 2.41 Å", "Voronoi_volume_A3": 12.0}, "guest_to_neighbours_A": {"Si": [2.17, 2.39, 2.43, 2.45], "Ni": [2.28, 2.3, 2.32]}, "guest_Voronoi_volume_A3": 12.9, "largest_move_of_the_host_A": 0.22, "segregation_energy_eV": -1.79}}, {"form": "in place of Ni, 2.2 Å from the plane", "such_places_per_nm2": 1.14, "r²SCAN": {"site_without_the_guest": {"neighbours": "6 Si at a mean 2.30 Å, 1 Ni at a mean 2.45 Å and 3 N at a mean 3.37 Å", "Voronoi_volume_A3": 12.4}, "guest_to_neighbours_A": {"Ni": [2.26], "Si": [2.38, 2.38, 2.49, 2.52, 2.52, 2.55], "N": [2.88, 3.44, 3.46]}, "guest_Voronoi_volume_A3": 14.1, "largest_move_of_the_host_A": 0.28, "guest_Bader_charge_e": 0.09, "segregation_energy_eV": -1.5}}, {"form": "in place of Ni, 1.2 Å from the plane (the roomiest site)", "such_places_per_nm2": 1.14, "r²SCAN": {"site_without_the_guest": {"neighbours": "6 Si at a mean 2.31 Å and 3 N at a mean 3.36 Å", "Voronoi_volume_A3": 13.1}, "guest_off_that_site_A": 0.96, "guest_to_neighbours_A": {"N": [1.82], "Si": [2.34, 2.41, 2.41, 2.75, 2.81]}, "guest_Voronoi_volume_A3": 13.9, "largest_move_of_the_host_A": 0.32, "guest_Bader_charge_e": 0.71, "segregation_energy_eV": -1.48}}, {"form": "in place of Ni, 2.3 Å from the plane", "such_places_per_nm2": 1.14, "r²SCAN": {"site_without_the_guest": {"neighbours": "7 Si at a mean 2.35 Å and 1 Ni at a mean 2.41 Å", "Voronoi_volume_A3": 11.4}, "guest_to_neighbours_A": {"Ni": [2.24], "Si": [2.4, 2.41, 2.44, 2.44, 2.45, 2.56, 2.75]}, "guest_Voronoi_volume_A3": 13.1, "largest_move_of_the_host_A": 0.34, "guest_Bader_charge_e": -0.01, "segregation_energy_eV": -1.04}}, {"form": "off its site, 1.9 Å from the plane, with one Ni site left empty 2.5 Å away", "such_places_per_nm2": 1.14, "r²SCAN": {"site_without_the_guest": {"neighbours": "7 Si at a mean 2.29 Å", "Voronoi_volume_A3": 11.8}, "guest_off_that_site_A": 2.53, "guest_to_neighbours_A": {"Ni": [2.24, 2.31], "Si": [2.32, 2.45, 2.46, 2.55], "N": [2.92, 3.27, 3.38]}, "guest_Voronoi_volume_A3": 15.0, "largest_move_of_the_host_A": 1.59, "guest_Bader_charge_e": 0.09, "segregation_energy_eV": -0.73}}, {"form": "off its site, 2.0 Å from the plane, with one Ni site (the tightest) left empty 2.6 Å away", "such_places_per_nm2": 1.14, "r²SCAN": {"site_without_the_guest": {"neighbours": "7 Si at a mean 2.27 Å", "Voronoi_volume_A3": 11.3}, "guest_off_that_site_A": 2.6, "guest_to_neighbours_A": {"Ni": [2.25, 2.26], "Si": [2.26, 2.43, 2.45, 2.57], "N": [3.1, 3.24, 3.66, 3.76]}, "guest_Voronoi_volume_A3": 14.5, "largest_move_of_the_host_A": 1.36, "segregation_energy_eV": -0.44}}], "lowest_form": {"segregation_energy_eV": {"r²SCAN": -2.27, "PBEsol": -2.25, "RPBE": -1.94}, "agreement": "The methods agree on the sign. In r²SCAN, PBEsol and RPBE the interface binds the guest. They span 0.33 eV, or 15% of the largest."}, "cohesion": {"method": "The cell is parted between its two materials by 13 Å of vacuum, with a dipole correction, and relaxed. The change in the work of separation is the guest's energy on the faces less that in its lowest form at the interface (Rice and Wang's measure), so a positive one strengthens it and a negative one embrittles it. This is ideal brittle parting, with no plasticity, and it matters only as far as the guest gathers there. r²SCAN relaxed 2 of the potential's forms on the faces. The two materials stay joined at the cell's second interface.", "lab_check": "This sort missed its lab check, of the sign of a guest's effect on adhesion. With the guest in the lowest form that counted on either face, r²SCAN (in some cases r²SCAN+rVV10) had the right sign in 12 of 13 cases where it lowers a measured adhesion, and in 6 of 11 where it raises one (3 of 11 before we found values on oxides' faces unsound, and stopped counting them). With the guest kept on the wire's face those were 9 of 13 and 9 of 11. Most of the measurements are loose, and a bare face can be far more reactive than a real one.", "doubts": ["Some of these results are doubtful; see the notes after them."], "with_the_guest_on_the_face_of_the_wire": {"form": "in place of Ni, 1.3 Å beneath the outermost plane of the face of NiSi2", "r²SCAN": {"site_without_the_guest": {"neighbours": "5 Si at a mean 2.41 Å and 3 Ni at a mean 2.45 Å", "Voronoi_volume_A3": 15.0}, "guest_off_that_site_A": 0.38, "guest_to_neighbours_A": {"Ni": [2.35, 2.41, 2.44], "Si": [2.45, 2.51, 2.65, 2.65, 3.0]}, "guest_Voronoi_volume_A3": 20.0, "largest_move_of_the_host_A": 0.4, "guest_Bader_charge_e": 0.14, "change_in_work_function_eV": -0.11, "segregation_energy_eV": -3.1}}, "with_the_guest_on_the_face_of_the_other_material": {"form": "1.1 Å beyond the outermost plane of the face of TiN, with one Ni site left empty on the other face", "r²SCAN": {"site_without_the_guest": {"neighbours": "7 Si at a mean 2.37 Å and 1 Ni at a mean 2.45 Å", "Voronoi_volume_A3": 12.7}, "guest_to_neighbours_A": {"N": [1.83, 1.83, 1.83]}, "largest_move_of_the_host_A": 0.25, "guest_Bader_charge_e": 2.05, "change_in_work_function_eV": -0.9, "segregation_energy_eV": -3.35}, "change_in_work_of_separation_eV_per_guest": {"r²SCAN": -1.08, "PBEsol": -1.23, "RPBE": -0.78}}, "notes_on_the_results": {"doubts": ["The clean NiSi2 parts more easily within itself, so this isn't where the joint would break, and its own atoms may also gain by staying on the other face.", "So its faces are metastable, and the value of a guest that disturbs them is unsure by up to about 1.4 eV."]}}, "structure": {"about": "The lowest form at the interface, relaxed in r²SCAN, in Å, from the guest outwards. The interface is normal to z.", "cell": [[9.52, 3.298, 0.0], [-7.616, 6.596, 0.0], [-0.098, -0.269, 24.873]], "atoms": "Si 0.00 0.00 0.00; N 0.60 -0.17 1.77; Ni 1.67 -1.07 -1.13; Si -1.65 -1.70 0.14; Si -0.08 2.39 0.05; Si 1.91 -1.20 0.99; Si -1.56 0.95 -1.88; Si 2.23 0.98 -1.85; N -2.46 0.46 1.95; N -1.45 -2.17 1.83; Si 0.21 -2.60 -1.84; Si 0.41 -0.31 -3.15; N -0.40 2.66 1.76; Ti -0.81 1.04 2.96; Ti 0.12 -1.73 3.05; Ni -3.46 -0.20 -1.18; N 1.64 -2.74 1.83; N 2.55 2.07 1.82; Ti 2.06 0.57 3.10; Ni 1.93 3.06 -1.08; N 3.31 -0.50 1.83; Ni -1.76 3.26 -1.24; Si -3.83 0.02 0.97; Si 3.71 1.06 0.89; Ni -1.69 -3.51 -1.15; Si -3.50 2.01 -0.78; Ni 4.08 -0.04 -1.06; Ti -2.66 -1.19 3.09; Ni 2.05 -3.66 -1.11; N -1.09 -0.60 4.26; Ti 1.20 3.26 2.82; Ni -1.54 0.84 -4.21; N 0.81 1.65 4.21; Si 0.17 4.25 -1.81; Si -3.56 -2.38 -1.79; N 1.75 -1.12 4.28; Si 3.85 -2.22 -1.76; Ni 2.18 0.88 -4.24; Ni 0.25 -2.45 -4.22; Si -3.49 -0.26 -3.42; Si -1.63 3.09 -3.46; N -4.36 -1.56 1.75; Ti 3.11 -2.19 3.23; Si 2.16 3.05 -3.35; Ti -1.71 3.80 2.84; Ti -3.56 1.63 3.20; N -3.41 3.24 1.96; Ti -1.71 -3.92 2.87; N -1.98 2.17 4.26; Si -1.66 -3.53 -3.40; Si 4.10 -0.17 -3.35; Si 0.31 1.97 -4.98; Si 2.14 -3.59 -3.39; Si -1.62 -1.35 -4.96; N -0.15 -3.34 4.25; N -5.06 1.11 1.79; Ti 0.50 -0.04 5.48; Si 2.15 -1.33 -4.95; Si -4.81 2.71 1.03; N 3.70 1.06 4.27; N -3.94 -0.04 4.34; Ti 5.02 -0.08 3.03; Si -5.56 0.74 -1.77; N -2.98 -2.82 4.26; Ni 0.30 4.16 -4.20; N -0.10 4.36 4.15; Ni -3.53 -2.45 -4.24; Ti -2.36 0.49 5.53; Si 5.95 -1.19 -0.09; Ti -0.43 2.72 5.43; Ti -1.42 -2.25 5.53; Ni 4.04 -2.41 -4.16; Si -3.52 1.95 -4.87; Ti 1.46 -2.77 5.53; Ti 2.41 2.21 5.47; Ti -5.55 -0.54 3.14; N 6.15 -1.15 1.69; Ti 3.38 -0.57 5.51; N 4.71 -1.69 4.27; Si 4.09 1.94 -4.97; Si -1.58 0.83 -6.49; N -0.76 1.10 6.71; Ni -5.44 0.81 -4.19; Si 2.19 0.84 -6.52; N 0.13 -1.66 6.75; Si 0.28 -2.45 -6.51; N 2.09 0.53 6.66; N -4.89 2.73 4.34; Ti -4.25 -1.67 5.54; Ti -3.24 3.26 5.53; N -2.68 -1.15 6.79; Ti -6.52 2.17 3.07; Ni 0.31 1.95 -7.33; N 1.18 3.32 6.73; Ni -1.62 -1.36 -7.31; Ti -5.20 1.11 5.56; Si 0.30 4.14 -6.51; N 3.04 -2.24 6.73; Ni 2.17 -1.35 -7.31; Si -3.52 -2.46 -6.53; Si -7.62 1.84 -0.06; N -3.61 1.63 6.78; Si 5.98 -1.35 -4.93; N -1.67 3.82 6.77; N -1.71 -3.88 6.81; Si 4.07 -2.44 -6.47; N -6.81 0.55 4.25; Si 0.27 -0.26 -8.07; Ti 0.93 1.67 7.88; Ti -1.12 -0.48 8.03; Ti 1.69 -1.05 7.90; Ni -3.51 1.94 -7.18; N -7.93 1.67 1.70; Ti 6.22 -1.15 5.50; N 4.99 -0.09 6.75; Si -5.44 0.82 -6.49; Ti -1.97 2.21 8.01; Ni 4.10 1.92 -7.32; N -5.50 -0.58 6.73; Ti -0.11 -3.25 8.09; Si -1.63 3.02 -8.02; Ti 3.67 0.96 7.89; Si -3.52 -0.24 -8.03; Si 2.21 3.05 -8.07; Ti -3.93 -0.09 8.03; Si -1.62 -3.56 -8.05; Si 4.10 -0.28 -8.06; Si -7.32 1.95 -4.96; Si 2.22 -3.57 -8.02; N 0.49 0.11 9.06; Ti -3.05 -2.80 8.09; Ti -0.07 4.33 8.06; Ti 4.59 -1.76 8.03; N -1.45 -2.14 9.13; Ni 6.00 -1.38 -7.27; N -0.31 2.64 9.19; N -2.41 0.62 9.28; N -6.49 2.20 6.79; N 2.53 2.13 9.06; N 3.27 -0.66 9.07; N 1.47 -2.61 9.23; Ti -4.94 2.76 8.02; Si 0.31 1.93 -9.64; Si -1.63 -1.36 -9.62; Ti -8.03 1.64 5.50; Si 2.19 -1.37 -9.63; Si -3.51 1.92 -9.53; N -3.33 3.17 9.28; N -4.39 -1.74 9.22; Ni 0.26 -0.27 -10.39; Si 0.18 1.34 10.36; Ti -6.69 0.52 8.04; Ni -7.32 1.94 -7.29; Si 4.10 1.91 -9.63; N -5.09 1.09 9.29; Si 2.38 -1.53 10.37; Ni -1.64 2.97 -10.33; Si -3.61 1.63 10.16; Ni -3.54 -0.23 -10.33; Ni 2.23 3.05 -10.39; Si -1.61 -1.79 10.80; N 6.19 -1.22 9.12; Ni -1.61 -3.58 -10.38; Ni 2.25 -3.58 -10.32; Si 3.74 1.79 10.36; Ni 4.12 -0.32 -10.38; Si 2.20 0.82 -11.11; Si 0.35 -2.48 -11.09; Si -1.65 0.80 -11.23; Si 6.01 -1.40 -9.60; Ni -1.76 0.49 11.34; Ni 2.11 0.53 11.56; Si 0.27 4.07 -11.08; Si -3.54 -2.43 -11.09; Ni 0.27 -2.83 11.58; Si 0.22 -0.60 12.09; Ni 0.12 3.80 11.60; N -7.97 1.63 9.12; Si 4.13 -2.51 -11.23; Si -7.30 1.94 -9.62; Ni 4.08 -2.80 11.34; Ni -3.59 -2.68 11.58; Si 5.98 -1.54 10.80; Si -5.41 0.86 -11.23; Si 2.06 2.73 12.11; Si -1.71 2.65 12.18; Ni -5.52 0.60 11.34; Si -3.67 -0.52 12.18; Si 4.03 -0.54 12.10; Si -1.70 -3.86 12.16; Si 2.18 -3.84 12.19; Si -7.57 1.61 10.80"}, "notes_on_the_results": {"doubts": ["The clean interface is only metastable. "]}, "run_times": ["relaxations with the learned potential PET-MAD, which propose the guest's sites, 3 runs (96 to 192 atoms): 72 to 350 s each on 16 vCPUs (AMD EPYC, Intel Xeon).", "r²SCAN relaxation, 13 runs (96 to 192 atoms): 94 to 720 s each on 8 vCPUs (AMD EPYC, Intel Xeon).", "r²SCAN single point, with a search for lower electronic states, in the DFT code, 2 runs (96 atoms): 442 to 624 s each on 8 vCPUs (AMD EPYC).", "PBEsol stresses of the perfect crystal, for its lattice, in the DFT code (3 atoms): 6 s on 16 vCPUs (AMD EPYC).", "PBEsol single point, with a search for lower electronic states, in the DFT code, 2 runs (96 atoms): 231 to 300 s each on 8 vCPUs (AMD EPYC).", "RPBE stresses of the perfect crystal, for its lattice, in the DFT code (3 atoms): 6 s on 16 vCPUs (AMD EPYC).", "RPBE single point, with a search for lower electronic states, in the DFT code, 2 runs (96 atoms): 266 to 277 s each on 8 vCPUs (AMD EPYC, Intel Xeon).", "r²SCAN single point, with a search for lower electronic states, in the DFT code, 9 runs (192 atoms): 831 to 1,304 s each on 16 vCPUs (AMD EPYC, Intel Xeon).", "PBEsol single point, with a search for lower electronic states, in the DFT code, 5 runs (192 atoms): 480 to 1,051 s each on 16 vCPUs (AMD EPYC, Intel Xeon).", "RPBE single point, with a search for lower electronic states, in the DFT code, 5 runs (192 atoms): 561 to 935 s each on 16 vCPUs (AMD EPYC, Intel Xeon).", "r²SCAN relaxation, 3 runs (192 atoms): 295 to 514 s each on 16 vCPUs (AMD EPYC).", "r²SCAN relaxation (192 atoms): 26 s on one H200.", "r²SCAN single point, with a search for lower electronic states, in the DFT code, 2 runs (192 atoms): 76 to 103 s each on one H200."]}